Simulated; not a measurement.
{"formula": "Ba2CdSe3", "space_group": "Pnma", "property": "electric field gradients and quadrupole couplings", "method": {"name": "r²SCAN+rVV10", "program": "dft", "known_error": "In our tests on 74 crystals, 83 quadrupole couplings of various elements lay typically 10% from the measured ones, and within 25% four times in five, though small ones can be far off."}, "notes": ["The gradients are for atoms at rest. Vzz is the tensor's principal value of largest size. A coupling is the size of eQVzz/h, for the isotope's tabulated quadrupole moment Q (Stone, IAEA, INDC(NDS)-0833, 2021). A site's number counts its element's sites in the structure's order.", "The remaining notes are on the crystal's structure and ground state.", "The gap in r²SCAN+rVV10 is typically 20 to 30% too narrow, by our tests."], "caution": "Some of these results are doubtful; see the notes after them.", "structure": {"cell": {"a": 9.241, "b": 4.5, "c": 17.914}, "sites": [["Ba", "4c", 0.0763, 0.25, 0.2143], ["Ba", "4c", 0.2405, 0.25, 0.9595], ["Cd", "4c", 0.1251, 0.25, 0.6332], ["Se", "4c", 0.0137, 0.25, 0.4039], ["Se", "4c", 0.1889, 0.25, 0.7772], ["Se", "4c", 0.3835, 0.25, 0.5718]], "relaxed_in": "r²SCAN+rVV10", "starting_structure": "a measured one from the Crystallography Open Database"}, "values": {"sites": {"Ba1": {"Vzz_1e21_V_per_m2": -4.44, "asymmetry": 0.71, "Vzz_axis": "along b", "isotope": "137Ba", "quadrupole_coupling_size_MHz": 25.3, "highest_NQR_line_MHz": 13.7}, "Ba2": {"Vzz_1e21_V_per_m2": -4.38, "asymmetry": 0.02, "Vzz_axis": "at 44° to its shortest bond (to Se)", "isotope": "137Ba", "quadrupole_coupling_size_MHz": 25.0, "highest_NQR_line_MHz": 12.5}, "Cd": {"Vzz_1e21_V_per_m2": -1.39, "asymmetry": 0.11}, "Se1": {"Vzz_1e21_V_per_m2": -15.6, "asymmetry": 0.97}, "Se2": {"Vzz_1e21_V_per_m2": 14.4, "asymmetry": 0.16}, "Se3": {"Vzz_1e21_V_per_m2": 13.9, "asymmetry": 0.03}}}, "ground_state": {"method": "r²SCAN+rVV10", "program": "dft", "energy_above_hull_meV_per_atom": 0, "magnetic_order": "none"}, "notes_on_the_results": {"notes": ["Where the asymmetry is near 1, Vzz's sign and axis say little."]}, "run_times": {"this_property": ["r²SCAN+rVV10 single point with electric field gradients (24 atoms, 56 k-points): 32 s on 16 vCPUs (AMD EPYC)."]}}